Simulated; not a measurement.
{"formula": "Ba4SrHf5O15", "space_group": "R-3m", "property": "electric field gradients and quadrupole couplings", "method": {"name": "r²SCAN", "program": "dft", "known_error": "In our tests on 74 crystals, 83 quadrupole couplings of various elements lay typically 10% from the measured ones, and within 25% four times in five, though small ones can be far off."}, "notes": ["The gradients are for atoms at rest. Vzz is the tensor's principal value of largest size. A coupling is the size of eQVzz/h, for the isotope's tabulated quadrupole moment Q (Stone, IAEA, INDC(NDS)-0833, 2021). A site's number counts its element's sites in the structure's order.", "Spin–orbit coupling is left out, which can move the gradients at and beside Hf. In our tests it moved some heavy elements' by next to nothing, and Bi's in Bi₂Se₃ by over half.", "The remaining notes are on the crystal's structure and ground state.", "The gap in r²SCAN is typically 20 to 30% too narrow, by our tests."], "values": {"sites": {"Ba1": {"Vzz_1e21_V_per_m2": 0.86, "asymmetry": 0.0, "isotope": "137Ba", "quadrupole_coupling_size_MHz": 4.9, "highest_NQR_line_MHz": 2.45}, "Ba2": {"Vzz_1e21_V_per_m2": -0.071, "asymmetry": 0.0, "isotope": "137Ba", "quadrupole_coupling_size_MHz": 0.403, "highest_NQR_line_MHz": 0.201}, "Sr": {"Vzz_1e21_V_per_m2": -0.8, "asymmetry": 0.0, "isotope": "87Sr", "quadrupole_coupling_size_MHz": 5.92, "highest_NQR_line_MHz": 0.986}, "Hf1": {"Vzz_1e21_V_per_m2": -0.65, "asymmetry": 0.0, "isotope": "177Hf", "quadrupole_coupling_size_MHz": 53.1, "highest_NQR_line_MHz": 11.4}, "Hf2": {"Vzz_1e21_V_per_m2": -1.95, "asymmetry": 0.0, "isotope": "177Hf", "quadrupole_coupling_size_MHz": 159, "highest_NQR_line_MHz": 34.0}, "Hf3": {"Vzz_1e21_V_per_m2": 2.53, "asymmetry": 0.0, "isotope": "177Hf", "quadrupole_coupling_size_MHz": 206, "highest_NQR_line_MHz": 44.1}, "O1": {"Vzz_1e21_V_per_m2": 0.91, "asymmetry": 0.66, "Vzz_axis": "at right angles to c", "isotope": "17O", "quadrupole_coupling_size_MHz": 0.563, "highest_NQR_line_MHz": 0.158}, "O2": {"Vzz_1e21_V_per_m2": 0.59, "asymmetry": 0.72, "Vzz_axis": "at 90° to its shortest bond (to Hf)", "isotope": "17O", "quadrupole_coupling_size_MHz": 0.365, "highest_NQR_line_MHz": 0.101}, "O3": {"Vzz_1e21_V_per_m2": -0.28, "asymmetry": 0.15, "Vzz_axis": "at 14° to its shortest bond (to Hf)", "isotope": "17O", "quadrupole_coupling_size_MHz": 0.17, "highest_NQR_line_MHz": 0.051}}}, "structure": {"cell": {"a": 5.892, "c": 36.061}, "sites": [["Ba", "6c", 0, 0, 0.1999], ["Ba", "6c", 0, 0, 0.3996], ["Sr", "3a", 0, 0, 0], ["Hf", "3b", 0, 0, 0.5], ["Hf", "6c", 0, 0, 0.0995], ["Hf", "6c", 0, 0, 0.3003], ["O", "9e", 0.5, 0, 0], ["O", "18h", 0.1654, 0.8346, 0.9341], ["O", "18h", 0.1666, 0.8334, 0.1332]], "relaxed_in": "r²SCAN", "starting_structure": "a calculated one from the Materials Project"}, "ground_state": {"method": "r²SCAN", "program": "dft", "energy_above_hull_meV_per_atom": 9, "magnetic_order": "none"}, "notes_on_the_results": {"notes": ["By Löwdin's projections, O1's p orbital along the axis of Vzz holds 1.67 electrons, and the two across it 1.67 each on average; O2's p orbital along the axis of Vzz holds 1.67 electrons, and the two across it 1.67 each on average; O3's p orbital along the axis of Vzz holds 1.66 electrons, and the two across it 1.67 each on average. These counts move charge from anions to cations, so they compare only between sites with like neighbours, and to about 0.03 electron. In our tests an imbalance of under 0.2 electron followed the gradient poorly."]}, "run_times": {"this_property": ["r²SCAN single point with electric field gradients (25 atoms, 100 k-points): 24 s on 4 vCPUs (AMD EPYC).", "r²SCAN single point (25 atoms, 100 k-points): 32 s on 4 vCPUs (AMD EPYC).", "Together these used 3.7 vCPU-minutes."]}}